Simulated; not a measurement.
{"formula": "SnS2", "space_group": "P6_3mc", "property": "vacancy", "of": {"defect": "S vacancy", "site": ["S", "2a", 0, 0, 0.1227], "charge": 0}, "method": {"name": "r²SCAN+rVV10 supercell, relaxed in a fixed cell", "program": "dft", "known_error": "In 25 pure metals the vacancy's energy was 0.3 eV from the measured one on average and up to 1.1 eV off, and five vacancies other than O's in compounds with a gap were 0.2 to 1.1 eV too low; no alloy or metallic compound was checked, and of magnetic compounds only two oxides, whose O vacancies were 0.3 and 0.9 eV too high."}, "notes": ["It is in a supercell of 72 atoms that repeats every 11.9 Å.", "In the compound the chemical potential of S is at most its element's, and wherever it is lower, the vacancy costs less by as much.", "Only the neutral defect was calculated, though in a crystal with a gap a charged one may cost less.", "An element's sites are numbered in the order in which the structure lists them.", "The values leave out spin–orbit coupling.", "The remaining notes are on the crystal's structure and ground state.", "The gap in r²SCAN+rVV10 is typically 20 to 30% too narrow, by our tests."], "values": {"formation_energy_with_its_atom_put_in_its_element_eV": 2.21, "element_as": "orthorhombic S₈ (space group Fddd)", "change_of_net_moment_muB": 0.0}, "structure": {"cell": {"a": 3.661, "c": 11.943}, "sites": [["Sn", "2b", "1/3", "2/3", 0], ["S", "2a", 0, 0, 0.1227], ["S", "2b", "1/3", "2/3", 0.3774]], "relaxed_in": "r²SCAN+rVV10", "starting_structure": "a calculated one from the Materials Project"}, "ground_state": {"method": "r²SCAN+rVV10", "program": "dft", "energy_above_hull_meV_per_atom": 0, "magnetic_order": "none"}, "notes_on_the_results": {"notes": ["Of the sites that DFT relaxed, the cheapest is S1. With no atom moved, it would take 2.65 eV in a run without spin, and perhaps far less with spin.", "Relaxing moves the nearest atoms: 3 Sn by between 0.47 Å inwards and 0.33 Å outwards.", "The crystal's gap in r²SCAN+rVV10 is 1.56 eV, and the vacancy leaves 2.0 electrons in it, about 0.8 eV above the valence band.", "A learned potential (PET-OMat) gave DFT its first guesses. It also pushed the atoms around this vacancy to look for other minima, and the lowest that it reached in that way led DFT to the form that counts. Such a search can miss a still lower one. Also relaxed: S2 from a pushed guess, 0.03 eV higher (its largest move is Sn's 0.60 Å and its highest filled level lies about 0.8 eV above the valence band); S1 from its first guess, 0.33 eV higher (its largest move is S's 0.11 Å and its highest filled level lies about 0.9 eV above the valence band); S2 from its first guess, 0.36 eV higher (its largest move is S's 0.10 Å and its highest filled level lies about 1.0 eV above the valence band)."]}, "run_times": {"this_property": ["The learned potential PET-OMat, relaxations of a supercell with a vacancy (71 atoms, 2 defect positions): 34 s on 16 vCPUs (Intel Xeon).", "r²SCAN+rVV10 relaxation in a fixed cell, 5 runs (2×2×2 k-mesh): from 46 s (71 atoms, 8 steps) to 58 s (71 atoms, 6 steps) on 16 vCPUs (AMD EPYC), summing to 4.4 min.", "r²SCAN+rVV10 single point, 12 runs (71 atoms): from 22 s (2×2×2 k-mesh) to 77 s (3×3×3 k-mesh) on 16 vCPUs (AMD EPYC), summing to 9.3 min.", "r²SCAN+rVV10 single point, 2 runs (6 atoms): 5 s (96 k-points) and 10 s (324 k-points) on 4 vCPUs (AMD EPYC).", "Together these used 3.8 vCPU-hours.", "Its runs, timed or not, include those on the perfect crystal, but not any shared ones behind its element's energy."]}}